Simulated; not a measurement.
{"formula": "HgC4N3H5Cl2", "space_group": "P2_1/m", "property": "surface energy and band edges", "of": {"face": "(0 2 1)", "termination": "half a plane of H, with N (out of CNH) at 0.88 Å, half a plane of N2H2 at 1.26 Å, CH (out of CNH) at 1.76 Å, Cl at 2.00 Å, C at 2.16 Å, half a plane of H at 2.71 Å and N at 2.98 Å beneath it as cut"}, "method": {"name": "r²SCAN+rVV10 on a slab", "program": "dft"}, "notes": ["The cut isn't flat, but goes round some atoms.", "The cut breaks 2.7 Hg–N (2.54 Å) bonds per nm², besides 2.7 H–Cl (2.24 Å) contacts, for the two new faces together.", "The slab is bare and stoichiometric. A learned potential (PET-OMat) chose its cut and starting positions, from which r²SCAN+rVV10 relaxed it.", "The values leave out spin–orbit coupling.", "The remaining notes are on the crystal's structure and ground state.", "The gap in r²SCAN+rVV10 is typically 20 to 30% too narrow, by our tests."], "caution": "Some of these results are doubtful; see the notes after them.", "values": {"surface_energy_J_per_m2": null, "ionisation_energy_eV": null, "electron_affinity_eV": null}, "structure": {"cell": {"a": 3.756, "b": 13.801, "c": 7.025, "beta": 96.64}, "sites": [["Hg", "2a", 0, 0, 0], ["C", "2e", 0.0674, 0.25, 0.083], ["C", "2e", 0.8635, 0.25, 0.4391], ["C", "4f", 0.0861, 0.6646, 0.6581], ["N", "2e", 0.1791, 0.25, 0.9094], ["N", "4f", 0.012, 0.1636, 0.1656], ["H", "2e", 0.7842, 0.25, 0.582], ["H", "4f", 0.128, 0.5946, 0.5943], ["H", "4f", 0.2663, 0.1872, 0.8559], ["Cl", "4f", 0.4781, 0.555, 0.2532]], "relaxed_in": "r²SCAN+rVV10", "starting_structure": "a measured one from the Crystallography Open Database", "slab": {"atoms": 90, "thickness_A": 14.7, "surface_cell": {"a": 3.76, "b": 19.69, "gamma": 94.7}}}, "ground_state": {"method": "r²SCAN+rVV10", "program": "dft", "energy_above_hull_meV_per_atom": 184, "magnetic_order": "none"}, "notes_on_the_results": {"notes": ["More than 3.5 Å below the face, neighbouring atoms move 0.5 Å against each other as the slab relaxes, so it may no longer be a piece of this crystal. So its figures are unreliable, and none is given as a value."], "on_the_method": {"known_error": "None applies, since it gives no value."}}, "run_times": {"this_property": ["The learned potential PET-OMat, first guess at the structure, which DFT may not use (30 atoms): 10 s on 4 vCPUs (AMD EPYC).", "The learned potential PET-OMat, screening and relaxations of candidate slabs, 3 runs (at most 128 atoms): from 2.5 min (1 face) to 13 min (13 faces) on 16 vCPUs (AMD EPYC), summing to 22 min.", "r²SCAN+rVV10 relaxation in a fixed cell, 9 runs (cell with vacuum): from 56 s (90 atoms, 10 k-points, 8 steps) to 3.6 min (120 atoms, 6 k-points, 21 steps) on 16 vCPUs (Intel Xeon), summing to 18 min.", "r²SCAN+rVV10 single point, 19 runs: from 7 s (30 atoms, 48 k-points) to 94 s (180 atoms, 6 k-points, cell with vacuum) on 16 vCPUs (Intel Xeon), summing to 9.6 min.", "r²SCAN+rVV10 single point with band energies, 5 runs: from 11 s (30 atoms, 30 k-points, bands at 1 k-point) to 2.5 min (180 atoms, 6 k-points, bands at 17 k-points, cell with vacuum) on 16 vCPUs (Intel Xeon), summing to 6.9 min.", "r²SCAN+rVV10 single point with band energies (30 atoms, 24 k-points, bands at 1 k-point): 12 s on 4 vCPUs (Intel Xeon).", "HSE06 single point with band energies (30 atoms, 30 k-points, bands at 3 k-points): 35 s on 16 vCPUs (Intel Xeon).", "HSE06 single point, 4 runs (cell with vacuum): from 61 s (60 atoms, 4 k-points) to 1.8 min (120 atoms, 2 k-points) on 16 vCPUs (Intel Xeon), summing to 5.5 min.", "Together these used 17 vCPU-hours.", "These runs were for 5 cuts of its faces together."]}}